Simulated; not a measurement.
{"material": "amorphous As₁₆Si₈Te₇₆", "family": "chalcogenide glasses", "design": {"Ge": 0, "As": 16, "Sb": 0, "Si": 8, "Ga": 0, "chalcogens": {"Te": 100}}, "nominal_atomic_percent": {"As": 16, "Si": 8, "Te": 76.0}, "method": "A learned potential (a NEP fitted to r²SCAN-D3) cooled 16 melts of about 400 atoms from 1400 K at 0.5 K/ps in LAMMPS. The melts were cooled under 0.1 GPa, which was then released. The densities and neighbours are the potential's, at 300 K, over the 16 that stayed amorphous. The mean coordination counts an atom's neighbours, which lie within 1.18 times the sum of the covalent radii. The neighbours are counted in the same way. The rest are means over small cells, which the potential quenched faster. r²SCAN-D3 in the DFT code relaxed the atoms without spin, in a cell whose volume the potential had set, and HSE06 was run on the result. A gap lies between a cell's highest filled and lowest empty levels at Γ. The gap without tail states leaves about four orbitals per hundred atoms out of each band. The formation energy is from the elements' crystals, with no correction. The quench is many orders of magnitude faster than any real melt's, and the glass has no hydrogen or pores, so a deposited film may be denser or lighter. This composition may crystallise or unmix when it is really melted. In tests r²SCAN-D3 lowered the potential's resting cells by 20 to 75 meV/atom, so the potential's structures are approximate.", "check_against_measurements": {"summary": "This method's density was compared with 44 bulk chalcogenide glasses. It was 5% low on average and 12% low at worst, and a change between any two was off by 4.4% (root mean square). Between like glasses of one series it did no better than keeping the volume of an atom constant. The error follows the composition, for a reason that is unchecked. Ge–As–Se glasses with at most 25% Ge and at least 60% Se were 6 to 10% too light and GeS₂ 12%, while selenides with 33 to 40% Ge were within 2%, glasses with Ga within about 3%, and tellurides 0 to 5% too light. The number density is the same quantity over the known mean mass, so it has the same errors. No deposited film was compared, and nor was any gap, formation energy or coordination number.", "properties": {"density": {"bar": "met", "least_change_taken_as_resolved": "13%"}, "number density": {"bar": "met", "least_change_taken_as_resolved": "13%"}}}, "density_g_per_cm3": {"mean": 5.333, "standard_error": 0.007}, "atoms_per_nm3": {"mean": 28.879, "standard_error": 0.036}, "mean_coordination": {"mean": 2.532, "standard_error": 0.007}, "formation_energy_ev_per_atom": {"mean": 0.087, "standard_error": 0.003}, "r2scan_gap_ev": {"mean": 0.397, "standard_error": 0.092}, "r2scan_gap_without_tail_states_ev": {"mean": 1.009, "standard_error": 0.028}, "hse06_gap_ev": {"mean": 0.591, "standard_error": 0.126}, "hse06_gap_without_tail_states_ev": {"mean": 1.353, "standard_error": 0.033}, "each_glass_density_g_per_cm3": [5.324, 5.344, 5.329, 5.302, 5.295, 5.316, 5.349, 5.345, 5.325, 5.374, 5.336, 5.33, 5.279, 5.363, 5.337, 5.378], "neighbours": {"As": {"As": {"number": 0.553, "distance_angstrom": 2.512}, "Si": {"number": 0.357, "distance_angstrom": 2.406}, "Te": {"number": 2.134, "distance_angstrom": 2.675}}, "Si": {"As": {"number": 0.715, "distance_angstrom": 2.406}, "Si": {"number": 0.043, "distance_angstrom": 2.347}, "Te": {"number": 3.242, "distance_angstrom": 2.542}}, "Te": {"As": {"number": 0.449, "distance_angstrom": 2.675}, "Si": {"number": 0.341, "distance_angstrom": 2.542}, "Te": {"number": 1.479, "distance_angstrom": 2.902}}}, "small_cells": {"asked": 6, "relaxed": 6, "with_hse06": 6, "whose_relaxation_ended_early": 0, "with_crystalline_order": 0}, "run_times": ["a learned potential's quench at 0.5 K/ps in LAMMPS, 4 melts to a run, 4 runs (400 atoms): 4,935 to 6,932 s each on 4 vCPUs (AMD EPYC, Intel Xeon).", "a learned potential's quench of 6 small cells in LAMMPS (77 atoms): 183 s on 4 vCPUs (AMD EPYC).", "r²SCAN-D3 relaxation, 6 runs (77 to 82 atoms): 195 to 509 s each on 16 vCPUs (AMD EPYC, Intel Xeon).", "r²SCAN-D3 single point, 6 runs (77 to 82 atoms): 10 to 20 s each on 16 vCPUs (AMD EPYC, Intel Xeon).", "HSE06 single point, 6 runs (77 to 82 atoms): 38 to 60 s each on 16 vCPUs (AMD EPYC, Intel Xeon)."]}